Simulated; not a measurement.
{"material": "amorphous SiO₂/largely crystalline HfO₂ with an oxide layer of 50% In and 50% Mo", "family": "dipole layers between amorphous silica and largely crystalline hafnia", "design": {"dopant": "Mo", "codopant": "In", "share": 50}, "added_cations_1e14_per_cm2": {"In": 3.63, "Mo": 3.63}, "method": "Learned potentials made this structure. NEP89 quenched the two films, and PET-MAD relaxed them, and then, with every mass set to 25 u, melted the middle of the stack at 5000 K, held it at 3200 K for 4.5 ps, cooled it to 1400 K in 9 ps and then to 100 K, and relaxed it. r²SCAN at 500 eV (PAW, Γ point, dipole correction) then relaxed it for up to 12 steps, towards 0.12 eV/Å. Atoms tagged 0 stayed where the potentials put them, and those tagged 2 moved as one body. The undoped stacks' and crystalline oxides' values were calculated beforehand in the DFT code, with the same PAW files. A threshold shift is the vacuum step of a blank, which is the same stack with a layer of HfO₂, less this stack's.", "check_against_measurements": "This method missed its check: for six elements, differences between mean shifts were 0.32 V off, where 0.25 was allowed and predicting no change gives 0.44. That supports a large change's direction, and not its size. The other quantities are unchecked. No measured shift was compared for In. No measured shift was compared for Mo.", "limits": "There is no silicon channel, gate metal or fixed charge, and the layer was put at the interface by hand. The potentials have no explicit long-range electrostatics. PET-MAD's energies favour large dipoles more than r²SCAN's do, so it probably exaggerates differences between layers. The slab's free faces can set its gap. The melt's height is fixed by an assumed volume for each oxide, which the added thickness mostly repeats.", "note": "This is one small glass. Its step scatters from glass to glass by 0.6 to 1.2 V, depending on the layer, so only the mean of many is a prediction. A state's shares are as the DFT code divides it among the atoms, and another division would give other shares.", "zero_of_the_shifts": "The blank only adds HfO₂ to HfO₂, which should shift nothing, yet its vacuum step lies 0.26 ± 0.05 V from that of the stack with no layer, for an unknown cause. So the zero of these shifts is unsure by about that much, and those from the blank were mostly more negative than the measured ones. This layer's mean shift is negative from the blank and positive from the stack with no layer, so the calculation doesn't show which way it moves a threshold.", "threshold_shift_of_all_cells_V": {"mean": -0.236, "standard_error": 0.079, "cells": 126, "mean_from_the_stack_with_no_layer": 0.022}, "r2SCAN": {"vacuum_step_hafnia_less_silica_eV": -1.168, "slab_gap_eV": 1.85, "highest_filled_state_shares": {"Si": 0.03, "O": 0.94, "Hf": 0.0, "In": 0.02, "Mo": 0.0}, "lowest_empty_state_shares": {"Si": 0.01, "O": 0.41, "Hf": 0.01, "In": 0.04, "Mo": 0.52}, "threshold_shift_V": -0.359, "largest_force_left_eV_per_angstrom": 0.042, "dopants": {"In": {"effective_coordination_number": 4.0, "oxygen_bond_angstrom": 2.081, "share_of_its_oxygens_on_Si": 0.29, "share_of_its_oxygens_on_Hf": 0.59}, "Mo": {"effective_coordination_number": 4.28, "oxygen_bond_angstrom": 1.819, "share_of_its_oxygens_on_Si": 0.17, "share_of_its_oxygens_on_Hf": 0.67}}, "Si_O_Si_bridges": 44, "oxygens_on_one_Si": 9, "O_O_bonds": 0}, "structure_from_the_learned_potentials": {"cell_angstrom": [10.5, 10.5, 30.0], "elements": "Si Si O O Si O Si O Si Si O O O O O O Si O O Si O O Si O O O O O Si O O O O Si O O Si Si O O Si O Si Si O O Si Si O O O O O O Si O O O O O O O Si O O Si O Si Si O O Si O O O Hf Hf O Hf Hf O Hf Hf O O O O O O Hf O O O O O O O O O Hf Hf O O O Hf Hf O O O Hf O O O O Hf O Hf O O Hf Hf O Hf Hf Hf Hf O O O O O Hf O Hf O O O O O Hf O O O Hf O O O O O O O O In In O O Mo O O O In O In Mo O Mo O O O Mo", "tags": "10101111000111100010000110110000000110011110001110101001110001100001000111221222111212212211122122212112111212222121112212112121112222112121112211111111111111111111111111", "positions_angstrom": [[0.117, 5.106, 10.797], [3.743, 7.962, 6.151], [5.772, 8.08, 16.782], [6.683, 7.696, 8.046], [8.342, 5.292, 13.067], [1.287, 7.961, 9.355], [6.957, 8.547, 10.652], [2.685, 5.591, 9.125], [7.82, 4.75, 7.204], [2.595, 2.684, 7.481], [5.491, 1.182, 6.318], [2.425, 2.628, 11.527], [4.224, 6.441, 11.88], [4.691, 10.113, 13.221], [0.845, 0.945, 10.543], [7.615, 5.301, 8.723], [2.109, 6.927, 8.461], [10.08, 1.79, 8.317], [6.115, 7.021, 10.384], [6.416, 6.373, 8.931], [4.412, 10.348, 8.28], [3.906, 3.559, 7.8], [4.159, 0.345, 6.743], [6.102, 9.836, 10.234], [6.608, 8.26, 12.229], [9.396, 4.462, 7.041], [3.216, 4.375, 13.099], [3.849, 0.85, 10.417], [6.806, 7.455, 6.435], [1.114, 6.364, 7.329], [6.284, 1.548, 8.814], [2.072, 2.208, 8.917], [2.573, 7.153, 5.299], [4.028, 4.717, 8.921], [5.128, 5.672, 8.268], [10.49, 3.572, 10.356], [10.068, 7.886, 9.659], [6.64, 1.864, 7.249], [7.368, 5.939, 6.179], [1.635, 5.532, 11.458], [5.103, 1.239, 13.264], [8.487, 6.356, 14.273], [2.366, 1.536, 10.349], [9.496, 8.738, 6.507], [3.752, 9.564, 5.851], [1.523, 3.654, 6.807], [2.567, 2.865, 13.107], [10.165, 1.958, 9.942], [4.159, 4.308, 10.502], [0.493, 5.216, 5.111], [8.375, 8.258, 10.112], [6.892, 3.44, 6.972], [9.71, 5.551, 12.157], [9.544, 8.254, 8.068], [1.056, 6.641, 5.737], [10.092, 6.181, 9.753], [10.386, 8.483, 11.228], [8.778, 1.612, 10.647], [3.296, 7.754, 7.716], [2.926, 1.389, 6.59], [8.011, 1.134, 6.851], [8.834, 1.196, 14.038], [3.28, 5.129, 11.657], [10.473, 7.84, 5.554], [5.292, 7.533, 5.819], [9.605, 1.288, 6.823], [10.063, 10.273, 6.441], [5.209, 0.487, 9.519], [0.107, 3.94, 6.103], [7.954, 8.522, 5.964], [10.096, 2.412, 5.715], [5.79, 6.813, 12.237], [2.509, 8.229, 13.092], [4.624, 3.88, 19.774], [1.929, 4.008, 23.072], [8.649, 0.507, 24.453], [8.785, 1.686, 18.145], [4.648, 7.512, 22.878], [3.402, 0.509, 24.463], [6.063, 2.258, 23.353], [2.947, 6.49, 20.024], [1.317, 2.228, 18.151], [10.278, 3.831, 20.577], [9.9, 4.011, 22.867], [8.75, 1.746, 20.384], [9.899, 0.51, 22.871], [4.698, 2.262, 24.829], [8.451, 3.72, 13.431], [4.648, 0.513, 22.875], [0.816, 5.759, 23.353], [3.082, 1.613, 17.833], [9.995, 3.253, 18.671], [7.203, 7.692, 19.13], [9.897, 7.51, 22.868], [1.928, 7.511, 23.073], [7.364, 9.25, 14.694], [9.946, 2.262, 24.827], [7.506, 9.26, 24.877], [7.506, 5.755, 24.882], [6.884, 7.318, 15.421], [6.063, 9.259, 23.355], [9.621, 7.309, 19.869], [6.7, 5.171, 18.329], [2.256, 2.259, 24.889], [7.892, 7.805, 21.055], [10.298, 0.355, 20.757], [6.332, 9.139, 21.241], [2.257, 9.26, 24.888], [0.992, 9.283, 21.178], [3.401, 7.509, 24.465], [7.178, 0.509, 23.062], [4.648, 4.016, 22.878], [1.928, 0.509, 23.075], [0.199, 0.692, 18.798], [0.815, 2.259, 23.357], [6.276, 2.324, 21.248], [8.574, 6.27, 18.468], [6.281, 0.24, 16.68], [9.947, 9.255, 24.828], [8.652, 7.505, 24.454], [6.626, 4.152, 20.333], [7.505, 2.256, 24.876], [6.272, 9.334, 18.262], [3.043, 4.713, 20.686], [0.814, 9.258, 23.356], [7.053, 0.514, 20.715], [7.178, 4.009, 23.063], [8.528, 7.421, 16.622], [5.26, 7.273, 13.944], [0.254, 6.414, 17.465], [7.175, 7.507, 23.069], [3.401, 4.009, 24.464], [9.947, 5.756, 24.824], [8.651, 4.006, 24.452], [0.869, 5.453, 21.241], [0.7, 2.148, 21.269], [4.698, 5.76, 24.839], [0.288, 2.169, 16.467], [2.255, 5.76, 24.884], [9.972, 2.764, 14.822], [8.712, 9.63, 21.101], [6.413, 5.893, 21.262], [4.7, 9.262, 24.834], [6.061, 5.757, 23.36], [5.355, 0.226, 19.394], [6.264, 1.44, 14.369], [7.832, 10.452, 18.813], [5.844, 1.704, 11.912], [1.801, 3.746, 19.521], [5.31, 3.224, 16.718], [1.132, 2.655, 13.773], [8.897, 0.244, 16.509], [7.82, 1.983, 12.348], [0.556, 7.448, 12.707], [8.741, 4.977, 16.844], [8.574, 4.875, 20.11], [10.031, 6.25, 15.879], [3.429, 9.022, 15.535], [6.43, 5.296, 15.597], [0.372, 7.404, 14.757], [1.152, 7.406, 20.4], [0.062, 4.752, 15.067], [4.877, 2.074, 18.529], [3.934, 8.656, 13.989], [7.008, 2.713, 18.622], [6.843, 4.053, 16.825], [6.852, 5.579, 12.433], [8.016, 2.624, 16.241], [3.706, 1.895, 13.718], [7.548, 0.36, 15.385]]}, "structure_after_r2SCAN": {"cell_angstrom": [10.5, 10.5, 30.0], "elements": "Si Si O O Si O Si O Si Si O O O O O O Si O O Si O O Si O O O O O Si O O O O Si O O Si Si O O Si O Si Si O O Si Si O O O O O O Si O O O O O O O Si O O Si O Si Si O O Si O O O Hf Hf O Hf Hf O Hf Hf O O O O O O Hf O O O O O O O O O Hf Hf O O O Hf Hf O O O Hf O O O O Hf O Hf O O Hf Hf O Hf Hf Hf Hf O O O O O Hf O Hf O O O O O Hf O O O Hf O O O O O O O O In In O O Mo O O O In O In Mo O Mo O O O Mo", "tags": "10101111000111100010000110110000000110011110001110101001110001100001000111221222111212212211122122212112111212222121112212112121112222112121112211111111111111111111111111", "positions_angstrom": [[0.193, 5.086, 10.838], [3.743, 7.962, 6.151], [6.084, 7.891, 17.074], [6.683, 7.696, 8.046], [8.493, 5.167, 13.174], [1.281, 7.958, 9.352], [6.97, 8.516, 10.679], [2.687, 5.588, 9.118], [7.82, 4.75, 7.204], [2.595, 2.684, 7.481], [5.491, 1.182, 6.318], [2.496, 2.536, 11.613], [4.371, 6.338, 12.001], [4.775, 10.025, 13.457], [0.9, 0.929, 10.532], [7.615, 5.301, 8.723], [2.109, 6.927, 8.461], [10.08, 1.79, 8.317], [6.191, 6.977, 10.411], [6.416, 6.373, 8.931], [4.412, 10.348, 8.28], [3.906, 3.559, 7.8], [4.159, 0.345, 6.743], [6.105, 9.793, 10.234], [6.629, 8.228, 12.264], [9.396, 4.462, 7.041], [3.278, 4.298, 13.147], [3.922, 0.888, 10.415], [6.806, 7.455, 6.435], [1.114, 6.364, 7.329], [6.284, 1.548, 8.814], [2.072, 2.208, 8.917], [2.573, 7.153, 5.299], [4.028, 4.717, 8.921], [5.128, 5.672, 8.268], [10.59, 3.561, 10.351], [10.076, 7.87, 9.684], [6.64, 1.864, 7.249], [7.368, 5.939, 6.179], [1.731, 5.518, 11.492], [5.291, 1.126, 13.524], [8.646, 6.196, 14.41], [2.416, 1.536, 10.355], [9.496, 8.738, 6.507], [3.752, 9.564, 5.851], [1.523, 3.654, 6.807], [2.699, 2.76, 13.194], [10.224, 1.954, 9.944], [4.173, 4.29, 10.5], [0.493, 5.216, 5.111], [8.412, 8.308, 10.146], [6.892, 3.44, 6.972], [9.822, 5.455, 12.23], [9.544, 8.254, 8.068], [1.056, 6.641, 5.737], [10.114, 6.167, 9.819], [10.422, 8.434, 11.286], [8.854, 1.632, 10.698], [3.296, 7.754, 7.716], [2.926, 1.389, 6.59], [8.011, 1.134, 6.851], [9.029, 1.061, 14.216], [3.359, 5.074, 11.722], [10.473, 7.84, 5.554], [5.292, 7.533, 5.819], [9.605, 1.288, 6.823], [10.063, 10.273, 6.441], [5.239, 0.46, 9.508], [0.107, 3.94, 6.103], [7.954, 8.522, 5.964], [10.096, 2.412, 5.715], [5.932, 6.724, 12.352], [2.668, 8.114, 13.206], [5.09, 3.564, 20.025], [2.433, 3.705, 23.31], [9.153, 0.204, 24.692], [9.216, 1.426, 18.335], [5.151, 7.21, 23.116], [3.906, 0.206, 24.701], [6.567, 1.956, 23.591], [3.439, 6.153, 20.267], [1.742, 1.984, 18.285], [10.751, 3.512, 20.797], [10.404, 3.708, 23.106], [9.26, 1.466, 20.607], [10.403, 0.207, 23.11], [5.202, 1.96, 25.068], [8.598, 3.604, 13.572], [5.152, 0.21, 23.114], [1.32, 5.456, 23.592], [3.516, 1.334, 18.071], [10.439, 2.994, 18.872], [7.742, 7.409, 19.357], [10.401, 7.208, 23.107], [2.432, 7.208, 23.312], [7.57, 9.061, 14.917], [10.45, 1.959, 25.066], [8.01, 8.957, 25.116], [8.01, 5.452, 25.121], [7.074, 7.121, 15.637], [6.567, 8.956, 23.594], [10.146, 6.97, 20.062], [7.131, 4.922, 18.592], [2.76, 1.957, 25.127], [8.417, 7.496, 21.292], [10.81, 0.07, 20.966], [6.857, 8.828, 21.452], [2.761, 8.957, 25.126], [1.497, 8.992, 21.4], [3.905, 7.207, 24.703], [7.682, 0.206, 23.3], [5.152, 3.714, 23.116], [2.432, 0.207, 23.313], [0.665, 0.455, 18.99], [1.319, 1.956, 23.595], [6.794, 2.034, 21.495], [9.056, 5.971, 18.66], [6.639, 0.02, 17.016], [10.451, 8.953, 25.066], [9.156, 7.203, 24.693], [7.1, 3.863, 20.578], [8.009, 1.954, 25.115], [6.714, 9.045, 18.588], [3.502, 4.374, 20.927], [1.318, 8.956, 23.595], [7.568, 0.232, 20.972], [7.682, 3.706, 23.301], [8.768, 7.132, 16.784], [5.473, 7.126, 14.075], [0.555, 6.218, 17.49], [7.679, 7.204, 23.308], [3.905, 3.706, 24.702], [10.451, 5.454, 25.063], [9.155, 3.704, 24.691], [1.354, 5.139, 21.485], [1.201, 1.851, 21.512], [5.202, 5.457, 25.078], [0.607, 1.977, 16.628], [2.759, 5.457, 25.122], [10.177, 2.627, 15.056], [9.232, 9.332, 21.306], [6.924, 5.608, 21.498], [5.204, 8.959, 25.072], [6.565, 5.454, 23.599], [5.834, -0.037, 19.706], [6.398, 1.209, 14.691], [8.299, 10.183, 19.037], [6.066, 1.54, 12.182], [2.25, 3.431, 19.744], [5.698, 2.979, 16.997], [1.3, 2.489, 13.92], [9.222, 0.014, 16.645], [8.057, 1.828, 12.512], [0.691, 7.422, 12.74], [9.08, 4.694, 16.982], [9.048, 4.575, 20.315], [10.263, 6.125, 15.926], [3.647, 8.711, 15.699], [6.688, 5.109, 15.878], [0.53, 7.304, 14.794], [1.655, 7.097, 20.666], [0.28, 4.624, 15.107], [5.335, 1.762, 18.761], [4.107, 8.485, 14.115], [7.474, 2.455, 18.856], [7.206, 3.859, 17.068], [7.027, 5.522, 12.506], [8.329, 2.373, 16.444], [3.897, 1.872, 13.827], [7.792, 0.177, 15.622]]}, "run_times": ["melt and quench of 2 cells with the learned potential PET-MAD, 64 runs (170 atoms): 1,964 to 9,350 s each on 4 vCPUs (AMD EPYC, Intel Xeon).", "r²SCAN relaxation, 128 runs (170 atoms): 116 to 1,309 s each on 16 vCPUs (AMD EPYC, Intel Xeon).", "HSE06 single point, 4 runs (170 atoms): 805 to 995 s each on 16 vCPUs (Intel Xeon)."]}